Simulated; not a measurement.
{"formula": "BeO", "space_group": "P6_3mc", "property": "an insulator's quasiparticle gap, as photoemission measures it", "method": {"name": "a repeat of G₀W₀, starting from the crystal as relaxed in r²SCAN", "program": "VASP 6.6.1", "settings": {"start": "r²SCAN"}, "as_run": ["G₀W₀ was repeated only on a coarser k-mesh and with the smaller bases, with no estimate of the repeat's own error. The corrections for finer meshes and for the largest basis are our DFT code's in both results, and are unchecked."], "by_quantity": ["band gap, least direct gap: G₀W₀ from r²SCAN"], "the_first_calculation_in_general": "One step of many-body perturbation theory corrects a starting functional's band edges for screened exchange and correlation. Excitons, phonons and spin–orbit coupling, which usually lower absorption edges, are left out. Started from r²SCAN it averaged 0.1 eV above 24 simple solids' measured gaps, and started from HSE06 0.3, scattering by 0.2. From r²SCAN, shallow filled d levels left gaps too narrow, by 1.4 eV in CuCl and 0.5 in ZnO, probably partly because our basis is incomplete. Our DFT code calculates the quasiparticle levels. Our own scripts extrapolate them in plane waves and k-points, interpolate the corrections onto the crystal's denser bands, and for heavy atoms may estimate spin–orbit coupling from its effect in r²SCAN."}, "notes": ["VASP repeated G₀W₀ from r²SCAN on the ground state's structure, with its own PAW files, on 108 k-points. VASP also repeated the runs that extrapolate the basis, up to a cutoff of 400 eV in the screening, on a coarse mesh. The corrections for finer meshes and higher cutoffs are our DFT code's."], "caution": "Some of these results are doubtful; see the notes after them.", "structure": {"cell": {"a": 2.69, "c": 4.37}, "sites": [["Be", "2b", "1/3", "2/3", 0], ["O", "2b", "1/3", "2/3", 0.3777]], "relaxed_in": "r²SCAN", "starting_structure": "a measured one from the Crystallography Open Database"}, "values": {"band_gap_by_G₀W₀_from_r²SCAN_in_eV": 11.2, "least_direct_gap_by_G₀W₀_from_r²SCAN_in_eV": 11.2, "excess_of_the_least_direct_gap_over_the_band_gap_by_G₀W₀_from_r²SCAN_in_eV": 0}, "notes_on_the_results": {"notes": ["Band gap by G₀W₀: 11.20 eV with VASP's runs in place of those of our DFT code, against 11.18 from our DFT code alone.", "G₀W₀ was repeated only on a coarser k-mesh and with the smaller bases, with no estimate of the repeat's own error. The corrections for finer meshes and for the largest basis are our DFT code's in both results, and are unchecked."]}, "run_times": {"this_calculation": ["VASP, G₀W₀@r²SCAN quasiparticle energies with their ground state, 4 runs (4 atoms): from 19 s (18 k-points, 64 bands, 100 eV screening cutoff) to 74 s (18 k-points, 512 bands, 400 eV screening cutoff) on 16 vCPUs (AMD EPYC), summing to 2.6 min."]}}